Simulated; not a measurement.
{"formula": "AgCmS2", "space_group": "P2_1/c", "property": "band gap", "method": {"name": "HSE06, without phonons or spin–orbit coupling, but for the values that name the coupling", "program": "dft", "known_error": "We have no test on such magnets, and in our tests on four magnetic dioxides of actinides HSE06 missed the measured gap by 0.3 eV on average."}, "notes": ["HSE06's band edges were sought on its k-mesh, at points where the ground state's bands lie at or near their edges, and where its own levels pointed to a narrower gap. So a place that symmetry doesn't fix is usually taken from those bands, and is only rough.", "That is with the moments along c, and is only an estimate, since a magnet's band edges may be other states in the two methods.", "Coordinates of k are in the reciprocal axes of the conventional cell.", "The remaining notes are on the crystal's structure and ground state.", "Nearly all the compounds of Cm from which the hull is built are copies of like elements' compounds, so a missing competing phase is likelier than usual.", "r²SCAN can choose the wrong magnetic order, or give one to a crystal that really has none."], "caution": "The crystal's structure or ground state is in some doubt; see the notes after the results.", "values": {"band_gap_eV": 2.13, "gap_type": "indirect", "valence_top_at": "near k = (0.1, 0.17, 0.17)", "conduction_bottom_at": "Γ", "least_direct_gap_eV": 2.25, "least_direct_gap_at": "near k = (0.04, 0, 0.07)", "band_gap_with_spin_orbit_eV": 2.13}, "structure": {"cell": {"a": 6.912, "b": 7.099, "c": 7.115, "beta": 102.06}, "sites": [["Ag", "4e", 0.1828, 0.0767, 0.1364], ["Cm", "4e", 0.2967, 0.5553, 0.1999], ["S", "4e", 0.0708, 0.6612, 0.8355], ["S", "4e", 0.4324, 0.239, 0.9904]], "relaxed_in": "r²SCAN", "starting_structure": "a guess, made by putting other elements into another crystal's structure, with its cell estimated from like compounds, by learned potentials and a fit to DFT's volumes"}, "ground_state": {"method": "r²SCAN", "program": "dft", "energy_above_hull_meV_per_atom": 10, "band_gap_eV": 1.58, "band_gap_with_spin_orbit_eV": 1.58, "magnetic_order": "antiferromagnetic"}, "notes_on_the_results": {"notes": ["At their nearest, the two edges' k-points lie 0.24 Å⁻¹ apart.", "Spin–orbit coupling doesn't change the gap in r²SCAN on this structure, and so is taken not to change HSE06's.", "The remaining notes are on the crystal's structure and ground state.", "The crystal's relaxation moved far from the starting structure.", "The crystal lies 10 meV per atom above another structure of this formula, one built by analogy with a form of YAgS₂, in space group P4_12_12."]}, "run_times": {"this_property": ["HSE06 single point with band energies (16 atoms, 3×3×3 k-mesh, bands at 10 k-points, spin-polarised): 9.2 min on 16 vCPUs (Intel Xeon)."]}}